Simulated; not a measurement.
{"formula": "Ba3Ge2As4", "space_group": "C2/c", "property": "band gap", "method": {"name": "HSE06, without phonons or spin–orbit coupling, but for the values that name the coupling", "program": "dft", "known_error": "In our tests on 27 semiconductors to which it gave under 1 eV, HSE06 missed the measured gap by 0.2 eV on average."}, "notes": ["HSE06's band edges were sought on its k-mesh, at points where the ground state's bands lie at or near their edges, and where its own levels pointed to a narrower gap. So a place that symmetry doesn't fix is usually taken from those bands, and is only rough.", "The change that spin–orbit coupling makes to the gap is from HSE06 made self-consistent with it.", "Coordinates of k are in the reciprocal axes of the conventional cell."], "caution": "The crystal's structure or ground state is in some doubt; see the notes after the results.", "values": {"band_gap_eV": 0.34, "gap_type": "indirect, but nearly direct", "valence_top_at": "zone-boundary point k = (1, 0, 0)", "conduction_bottom_at": "near k = (0.9, 0, −0.13)", "least_direct_gap_eV": 0.35, "least_direct_gap_at": "near k = (0.9, 0, −0.13)", "band_gap_with_spin_orbit_eV": 0.32, "least_direct_gap_with_spin_orbit_eV": 0.34}, "structure": {"cell": {"a": 15.773, "b": 9.06, "c": 7.822, "beta": 88.31}, "sites": [["Ba", "4e", 0, 0.0172, 0.25], ["Ba", "8f", 0.1303, 0.3938, 0.8963], ["Ge", "8f", 0.1889, 0.1541, 0.5075], ["As", "8f", 0.0573, 0.2782, 0.5063], ["As", "8f", 0.2135, 0.0665, 0.8237]], "relaxed_in": "r²SCAN+rVV10", "starting_structure": "a calculated one from the Alexandria database"}, "ground_state": {"method": "r²SCAN+rVV10", "program": "dft", "energy_above_hull_meV_per_atom": 85, "band_gap_eV": 0.1, "magnetic_order": "none"}, "notes_on_the_results": {"notes": ["At their nearest, the two edges' k-points lie 0.12 Å⁻¹ apart.", "The remaining notes are on the crystal's structure and ground state.", "The crystal lies 85 meV per atom above another structure of this formula, one built by analogy with a form of Ba₃Si₂As₄, in space group C2/c too but with its atoms arranged differently."]}, "run_times": {"this_property": ["HSE06 single point with band energies, 3 runs (18 atoms, 30 k-points): from 69 s (bands at 7 k-points) to 72 s (bands at 10 k-points) on 32 vCPUs (Intel Xeon), summing to 3.5 min.", "HSE06 single point with band energies, 3 runs (18 atoms, 9 k-points): from 28 s (bands at 9 k-points) to 71 s (bands at 10 k-points) on 16 vCPUs, summing to 2.4 min.", "r²SCAN+SOC single point with band energies (18 atoms, 24 k-points, with a search for the band edges over many further k-points): 2.1 min on 16 vCPUs (Intel Xeon).", "HSE06+SOC single point with band energies, 3 runs (18 atoms, 9 k-points): from 2.0 min (bands at 3 k-points) to 7.2 min (bands at 9 k-points) on 32 vCPUs (Intel Xeon), summing to 14 min.", "r²SCAN single point (18 atoms, 18 k-points): 19 s on 4 vCPUs (Intel Xeon).", "r²SCAN single point (18 atoms, 64 k-points): 15 s on 16 vCPUs (Intel Xeon).", "r²SCAN single point with band energies, 3 runs (18 atoms, 48 k-points): from 7 s (bands at 11 k-points) to 32 s (bands at 83 k-points) on 16 vCPUs, summing to 58 s.", "Together these used 11 vCPU-hours."]}}